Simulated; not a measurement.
{"formula": "ScFeCo2", "space_group": "R-3m", "property": "Bader charges", "method": {"name": "r²SCAN, with Bader's analysis of the density", "program": "our DFT code", "known_error": "In our tests on over 100 crystals, our DFT code's and VASP's mean charges of an element differed by 0.01 e in the median, and by about 0.3 e at most, in perchlorates, where our DFT code's match a calculation with all the electrons."}, "notes": ["Sites are numbered by element in the order of the structure's list, and are given only where an element's atoms differ by 0.05 e or more.", "A Bader charge is not an oxidation state: in a salt it's usually smaller, and in an alloy it also counts how the atoms share the space.", "Our own script averages the atoms' charges, and gives any maximum of the density on a bond between two like atoms of a non-metal or metalloid to those atoms.", "Electrons between the atoms, as in an electride, count as an atom's unless the density has a maximum there.", "The remaining notes are on the crystal's structure and ground state.", "r²SCAN puts the magnetic metals Cr, Fe and Co too low in energy beside many of their compounds, so one that has been made can seem unstable, most of all where that element is among its competing phases.", "r²SCAN can give a metal moments that are too large, or that the real one lacks, and can choose the wrong order."], "values": {"mean_charges_e": {"Sc": 1.52, "Fe": -0.22, "Co": -0.65}, "charges_of_unlike_sites_e": {"Sc1": 1.59, "Sc2": 1.49, "Fe1": -0.42, "Fe2": -0.12}, "mean_basin_volumes_Å3": {"Sc": 10.9, "Fe": 13.7, "Co": 14.9}}, "structure": {"cell": {"a": 4.93, "c": 23.241}, "sites": [["Sc", "3a", 0, 0, 0], ["Sc", "6c", 0, 0, 0.1425], ["Fe", "3b", 0, 0, 0.5], ["Fe", "6c", 0, 0, 0.3344], ["Co", "18h", 0.1642, 0.8358, 0.2499]], "relaxed_in": "r²SCAN", "starting_structure": "a calculated one from the Alexandria database"}, "ground_state": {"method": "r²SCAN", "program": "our DFT code", "energy_above_hull_meV_per_atom": 41, "magnetic_order": "ferromagnetic"}, "run_times": {"this_property": ["Our DFT code, r²SCAN single point with Bader charges (12 atoms, 500 k-points, spin-polarised): 36 s on 16 vCPUs (AMD EPYC)."]}}